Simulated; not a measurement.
{"formula": "AgTi2S4", "space_group": "Fd-3m", "property": "band gap", "method": {"name": "HSE06, without phonons or spin–orbit coupling", "program": "dft", "known_error": "In our tests HSE06 and r²SCAN disagreed on which magnets are half-metals, as on Co₂MnSi and Co₂FeSi, and we have no test of one spin's gap against measurement."}, "notes": ["HSE06 exaggerates a metal's splitting of the spins, and can make a half-metal of one that really has no such gap, or no moments.", "The calculation keeps the crystal's symmetry, so it could miss a gap that needs orbitals or charges to order, or atoms to pair.", "The remaining notes are on the crystal's structure and ground state.", "Without a U, r²SCAN can turn an insulating sulfide or selenide with moments into a metal, as r²SCAN did GaV₄S₈ in our tests, though most such metals had no gap in HSE06 either."], "caution": "Some of these results are doubtful; see the notes after them.", "values": {"band_gap_eV": 0.0}, "structure": {"origin_choice": 2, "cell": {"a": 10.309}, "sites": [["Ag", "8a", 0.125, 0.125, 0.125], ["Ti", "16d", 0.5, 0.5, 0.5], ["S", "32e", 0.2615, 0.2615, 0.2615]], "relaxed_in": "r²SCAN", "starting_structure": "a calculated one, made by putting other elements into a structure from the Materials Project or the Crystallography Open Database and relaxing it with the learned potential PET-OMat"}, "ground_state": {"method": "r²SCAN", "program": "dft", "energy_above_hull_meV_per_atom": 23, "band_gap_eV": 0.0, "magnetic_order": "ferromagnetic"}, "notes_on_the_results": {"notes": ["It is a half-metal in HSE06: the minority spin has a gap of 1.12 eV, with the Fermi level about 0.7 eV above the gap's lower edge.", "HSE06's state is the lower of two that were found with the d or f orbitals filled differently, by 11 meV per atom.", "In r²SCAN it isn't a half-metal.", "The remaining notes are on the crystal's structure and ground state.", "DFT often gives a metal weak moments that the real one lacks, so this one's may not be real."]}, "run_times": {"this_property": ["HSE06 single point with band energies (14 atoms, 4×4×4 k-mesh, bands at 4 k-points, spin-polarised): 60 s on 16 vCPUs (AMD EPYC).", "HSE06 single point with band energies (14 atoms, 4×4×4 k-mesh, bands at 4 k-points, spin-polarised): 2.9 min on 32 vCPUs (Intel Xeon).", "PBEsol+U single point, 3 runs (14 atoms, 2×2×2 k-mesh, spin-polarised): 6 to 9 s each on 4 vCPUs (AMD EPYC), summing to 23 s.", "PBEsol+U search for the lowest filling of the orbitals (14 atoms, 2×2×2 k-mesh, spin-polarised, light settings): 85 s on 4 vCPUs (AMD EPYC).", "PBEsol+U single point (14 atoms, 2×2×2 k-mesh, spin-polarised): 10 s on 4 vCPUs (AMD EPYC).", "Together these used 2.0 vCPU-hours."]}}